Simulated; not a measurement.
{"molecule": "ScMe2", "what": "How dimethylscandium ionises, takes up an electron and breaks into ions, in the gas", "formula": "C2H6Sc", "ligands": {"Me": "methyl"}, "about": "Each species is calculated as one molecule in vacuum, in its lowest form found. Molecules are chosen to fill series, and some have never been made.", "series": ["The ions of MMe2, in the gas", "The ions of ScX2, in the gas", "The ions of ScMeₙ, in the gas", "Ions by the loss of Me from MMe2, in the gas", "Ions by the loss of X from ScX2, in the gas", "Ions by the loss of Me from ScMeₙ, in the gas"], "method": {"program": "PySCF 2.15.1, with density fitting. Our own code converges most of its orbitals, by direct minimisation, moves the atoms, and does some of its sums in a faster order.", "structures": "Relaxed in ωB97X-D3(BJ) and def2-TZVP (def2-SVP on C and H past 12 atoms), with core potentials beyond Kr, and with diffuse s and p functions for an anion. Differences of its forces gave the harmonic vibrations. Hirshfeld's charges and spins rest on spherical, spin-restricted Hartree–Fock atoms in their ground configurations, with fractional fillings.", "search": "A neutral's shapes, conformers and spins were searched with the learned potential OrbMol-v2, and then with DFT. Each ion was relaxed in its likely spins, first in def2-SVP, from the neutral's structure, from forms that the potential proposed and, with up to 8 atoms, from stretched and bent ones. It's the lowest form that any start reached, even if its bonds changed. Other isomers weren't searched for, and may lie lower.", "energies": "Differences of single points on those structures, with all electrons and scalar relativity (X2C), in x2c-TZVPPall with diffuse s, p and d functions (on H, x2c-TZVPall with a diffuse s). Each electronic state is the lowest found in ωB97X-D3(BJ), and the other methods start from it. Open shells are unrestricted, and so is a singlet where that was found to lower it. The main method is ωB97M-V, whose VV10 term is added after convergence, and B2GP-PLYP is a double hybrid. Each species has the spin that is lowest in ωB97M-V, unless all three other functionals put another lower. PBE0, and r²SCAN more so, tend to spread a hole or an extra electron too widely, which makes such ions too stable. An anion counts only if it holds its electron, in ωB97M-V and at its own structure, since the energy of one that doesn't depends on the basis.", "CCSD(T)": "On BHandHLYP's determinant of the same state, in x2c-QZVPPall with diffuse s to f functions (on H, x2c-TZVPPall with diffuse s and p). The empty orbitals are cut to the natural ones with fillings over about 10⁻⁴, and MP2 adds the rest. The valence is correlated, with the outer core of groups 1 to 12 and the filled d shell of groups 13 and 14. It isn't extrapolated to a complete basis.", "shared_terms": "Every method's value includes the same spin–orbit shift, from two-component X2C with Boettger's screening, in a split-valence basis, with 30% exact and 70% non-collinear Slater exchange, whose spin part is scaled where a transition metal's spin would otherwise change. In tests that scaling itself lowered a state by up to 0.14 eV (2% of an ionisation energy), and which states had it isn't recorded. The shift can also miss much of a degenerate level's lowering, which matters most in small radicals of heavy metals. Adiabatic values and thresholds are for 0 K, with the same unscaled zero-point energies. Vertical ones have none. An affinity is positive where the anion lies below the neutral.", "neutrals_whose_search_was_refined_in_PBE0-D3(BJ)_in_dft": ["ScMe2", "CH3"]}, "checks_against_measurements": ["On 24 measured vertical ionisation energies of transition metals' compounds (d⁰ and d¹⁰ halides and oxides, metallocenes and two carbonyls), ωB97M-V is off by a mean of 0.22 eV (2.3%), which passes the limit of 5% that was set beforehand, as do its trends. It had no case like this one, so this counts as unchecked.", "On 23 measured adiabatic ionisation energies of transition metals' compounds (small oxides, carbonyls, Cp compounds and three monofluorides), ωB97M-V is off by a mean of 0.22 eV (2.9%), which passes the limit of 5% that was set beforehand, as do its trends. It had no case like this one, so this counts as unchecked.", "On 36 measured adiabatic electron affinities of transition metals' compounds (mostly oxides and carbonyls, with only two halides), ωB97M-V is off by a mean of 0.20 eV (9.8%), which passes the limit of 12% that was set beforehand, as do its trends. It had no case like this one, so this counts as unchecked.", "On 14 measured vertical detachment energies (two thirds of them of metal halides' closed-shell anions), ωB97M-V is off by a mean of 0.13 eV (2.7%), but that is too few to judge. It gave no value for 1 more. Its mean signed error is -2.0%, and its largest is 0.22 eV. Its differences between related molecules are 17% off, and 5 of the 5 that are clearly not zero have the right sign. The other methods' mean errors are PBE0-D3(BJ) 11.1% on 14, r²SCAN-D4 15.0% on 14, B2GP-PLYP-D3(BJ) 5.4% on 14, CCSD(T) 1.2% on 14.", "On 16 measured thresholds of dissociative ionisation (of halomethanes, three hydrides and three carbonyls), ωB97M-V is off by a mean of 0.25 eV (2.1%), which passes the limit of 3% that was set beforehand, as do its trends. It had no case like this one, so this counts as unchecked.", "Vertical affinities and the other thresholds have no check of their own."], "check_of_the_search": "120 of these molecules, of up to 25 atoms, were drawn at random and calculated again from other starts, with twice the search. Of 63 main-group ones, 59 kept their ionisation energies and adiabatic affinity within 0.05 eV (about 0.5% of an ionisation energy), and in 1 a value changed by over 0.2 eV or only one search found the ion. Of 57 with a transition metal, 54 kept their ionisation energies and adiabatic affinity within 0.05 eV (about 0.5% of an ionisation energy), and in none a value changed by over 0.2 eV or only one search found the ion.", "check_in_a_second_code": "Psi4 1.11 repeated ωB97M-V's single points for 56 small molecules drawn at random, from its own first guess and with no search for the electronic state. Of 99 adiabatic ionisation energies and affinities, 88 agree within 0.02 eV (about 0.2% of an ionisation energy, or 1% of an affinity), and 9 differ by over 0.1 eV. In 8 of those Psi4's total energies are the higher, as they would be if it stopped in a higher state. The median difference is 0.3 meV. ", "doubts": ["Some of these results are doubtful; see the notes after them."], "ionisation": {"vertical_ionisation_energy": {"eV": {"ωB97M-V": 6.12, "PBE0-D3(BJ)": 6.15, "r²SCAN-D4": 6.1, "B2GP-PLYP-D3(BJ)": 6.17, "CCSD(T)": 6.18}, "agreement": "They agree on its sign, and span 0.08 eV (1% of ωB97M-V's).", "of_which_eV": {"spin–orbit": 0.0}}, "adiabatic_ionisation_energy": {"eV": {"ωB97M-V": 6.0, "PBE0-D3(BJ)": 6.02, "r²SCAN-D4": 5.97, "B2GP-PLYP-D3(BJ)": 6.06, "CCSD(T)": 6.08}, "agreement": "They agree on its sign, and span 0.11 eV (2% of ωB97M-V's).", "of_which_eV": {"zero-point": 0.02, "spin–orbit": 0.0}}, "the_ion's_relaxation_from_the_neutral's_structure_in_ωB97M-V_eV": -0.14, "the_orbital_that_is_emptied_in_ωB97M-V": {"percent_on": {"Sc 4s": 49, "Sc 3d": 35, "beyond the free atoms' filled and partly filled shells": 15}, "rms_radius_Å": 1.8, "without_that_electron_it_is_a": "singlet"}}, "attachment": {"vertical_electron_affinity": {"eV": {"ωB97M-V": 0.68, "PBE0-D3(BJ)": 0.62, "r²SCAN-D4": 0.68, "B2GP-PLYP-D3(BJ)": 0.72, "CCSD(T)": 0.96}, "agreement": "They agree on its sign, and span 0.34 eV (50% of ωB97M-V's).", "of_which_eV": {"spin–orbit": 0.0}}, "adiabatic_electron_affinity": {"eV": {"ωB97M-V": 0.73, "PBE0-D3(BJ)": 0.66, "r²SCAN-D4": 0.73, "B2GP-PLYP-D3(BJ)": 0.78, "CCSD(T)": 0.95}, "agreement": "They agree on its sign, and span 0.29 eV (40% of ωB97M-V's).", "of_which_eV": {"zero-point": 0.04, "spin–orbit": 0.0}}, "anion's_vertical_detachment_energy": {"eV": {"ωB97M-V": 0.73, "PBE0-D3(BJ)": 0.66, "r²SCAN-D4": 0.74, "B2GP-PLYP-D3(BJ)": 0.78, "CCSD(T)": 0.96}, "agreement": "They agree on its sign, and span 0.30 eV (41% of ωB97M-V's).", "of_which_eV": {"spin–orbit": 0.0}}, "the_ion's_relaxation_from_the_neutral's_structure_in_ωB97M-V_eV": -0.01, "the_extra_electron's_orbital_in_the_relaxed_anion_in_ωB97M-V": {"percent_on": {"Sc 4s": 52, "Sc 3d": 24, "beyond the free atoms' filled and partly filled shells": 18}, "rms_radius_Å": 2.5, "without_that_electron_it_is_a": "doublet"}}, "breaking": {"a_threshold_is": "The least energy that an electron has to bring, for two parts at rest in their lowest forms. An ion can appear later than that, since no barrier or rate of breaking is calculated, and attachment happens only at the molecule's resonances, which aren't calculated either. A negative threshold means that the step gives out energy. To break a bond into neutrals or an ion pair, an electron usually has to excite the molecule first, which can take several eV more than the energy given. Only the breaks that are listed were calculated, and another, such as one within a ligand or the loss of H2 or HX, may need less.", "breaks": [{"parts": [{"species": "ScMe", "name": "methylscandium", "spins": {"ScMe": "singlet", "ScMe⁺": "doublet", "ScMe⁻": "doublet"}, "in_ωB97M-V_eV": {"adiabatic ionisation energy": 6.12, "adiabatic electron affinity": 0.56}}, {"species": "CH3", "name": "methyl radical", "spins": {"CH3": "doublet", "CH3⁺": "singlet", "CH3⁻": "singlet"}, "in_ωB97M-V_eV": {"adiabatic ionisation energy": 9.74, "adiabatic electron affinity": 0.05}}], "thresholds": [{"bond dissociation energy at 0 K": "ScMe2 → ScMe + CH3", "eV": {"ωB97M-V": 2.53, "PBE0-D3(BJ)": 2.64, "r²SCAN-D4": 2.56, "B2GP-PLYP-D3(BJ)": 2.56, "CCSD(T)": 2.5}, "agreement": "They agree on its sign, and span 0.14 eV (6% of ωB97M-V's).", "of_which_eV": {"zero-point": -0.1, "spin–orbit": 0.0}}, {"dissociative ionisation": "e⁻ + ScMe2 → ScMe⁺ + CH3 + 2 e⁻", "eV": {"ωB97M-V": 8.65, "PBE0-D3(BJ)": 8.72, "r²SCAN-D4": 8.63, "B2GP-PLYP-D3(BJ)": 8.76, "CCSD(T)": 8.95}, "agreement": "They agree on its sign, and span 0.32 eV (4% of ωB97M-V's).", "of_which_eV": {"zero-point": -0.1, "spin–orbit": 0.0}, "dissociation_energy_of_ScMe2⁺_into_these_in_ωB97M-V_eV": 2.65}, {"dissociative ionisation": "e⁻ + ScMe2 → ScMe + CH3⁺ + 2 e⁻", "eV": {"ωB97M-V": 12.27, "PBE0-D3(BJ)": 12.63, "r²SCAN-D4": 12.71, "B2GP-PLYP-D3(BJ)": 12.33, "CCSD(T)": 12.31}, "agreement": "They agree on its sign, and span 0.44 eV (4% of ωB97M-V's).", "of_which_eV": {"zero-point": -0.06, "spin–orbit": 0.0}, "dissociation_energy_of_ScMe2⁺_into_these_in_ωB97M-V_eV": 6.26}, {"dissociative attachment": "e⁻ + ScMe2 → ScMe⁻ + CH3", "eV": {"ωB97M-V": 1.97, "PBE0-D3(BJ)": 1.99, "r²SCAN-D4": 1.96, "B2GP-PLYP-D3(BJ)": 2.02, "CCSD(T)": 1.95}, "agreement": "They agree on its sign, and span 0.07 eV (4% of ωB97M-V's).", "of_which_eV": {"zero-point": -0.14, "spin–orbit": 0.0}, "dissociation_energy_of_ScMe2⁻_into_these_in_ωB97M-V_eV": 2.7}, {"dissociative attachment": "e⁻ + ScMe2 → ScMe + CH3⁻", "eV": {"ωB97M-V": 2.48, "PBE0-D3(BJ)": 2.72, "r²SCAN-D4": 2.69, "B2GP-PLYP-D3(BJ)": 2.61, "CCSD(T)": 2.45}, "agreement": "They agree on its sign, and span 0.27 eV (11% of ωB97M-V's).", "of_which_eV": {"zero-point": -0.13, "spin–orbit": 0.0}, "dissociation_energy_of_ScMe2⁻_into_these_in_ωB97M-V_eV": 3.21}, {"ion pair": "e⁻ + ScMe2 → ScMe⁺ + CH3⁻ + e⁻", "eV": {"ωB97M-V": 8.6, "PBE0-D3(BJ)": 8.79, "r²SCAN-D4": 8.76, "B2GP-PLYP-D3(BJ)": 8.81, "CCSD(T)": 8.9}, "agreement": "They agree on its sign, and span 0.30 eV (3% of ωB97M-V's).", "of_which_eV": {"zero-point": -0.13, "spin–orbit": 0.0}}]}], "notes": ["In ωB97M-V the lowest dissociative ionisation here is e⁻ + ScMe2 → ScMe⁺ + CH3 + 2 e⁻, at 8.65 eV. It's the lowest in the other methods too.", "In ωB97M-V the lowest dissociative attachment here is e⁻ + ScMe2 → ScMe⁻ + CH3, at 1.97 eV. It's the lowest in the other methods too."]}, "structures": [{"species": "ScMe2", "spin": "doublet", "⟨S²⟩_in_ωB97M-V": 0.75, "in_ωB97X-D3(BJ)": {"parts": [{"part": "Sc", "count": 1, "Hirshfeld_charge_e": 0.56, "Hirshfeld_spin": 0.95}, {"part": "Me", "count": 2, "distances_Å": {"Sc–C": 2.174}, "Hirshfeld_charge_e": -0.28, "Hirshfeld_spin": 0.02}], "angles_degrees": {"C–Sc–C": [118]}, "zero_point_energy_eV": 1.81, "atoms_Å": "Sc 0.000 0.000 0.000; C 1.344 1.672 -0.354; H 1.234 2.071 -1.372; H 1.162 2.501 0.340; H 2.396 1.376 -0.236; C -1.442 0.175 1.618; H -1.357 1.132 2.147; H -1.310 -0.621 2.364; H -2.475 0.101 1.247"}}, {"species": "ScMe2⁺", "spin": "singlet", "spins_relaxed": ["singlet", "triplet"], "starts_relaxed": {"by the learned potential": 18, "by DFT": 3}, "in_ωB97X-D3(BJ)": {"parts": [{"part": "Sc", "count": 1, "Hirshfeld_charge_e": 1.17}, {"part": "Me", "count": 2, "distances_Å": {"Sc–C": 2.083}, "Hirshfeld_charge_e": -0.09}], "angles_degrees": {"C–Sc–C": [107]}, "zero_point_energy_eV": 1.833, "atoms_Å": "Sc 0.000 0.000 0.000; C -0.055 2.019 0.508; H -1.051 2.353 0.825; H 0.653 2.207 1.325; H 0.260 2.634 -0.345; C 2.008 -0.545 -0.094; H 2.351 -0.890 0.891; H 2.187 -1.352 -0.816; H 2.620 0.319 -0.374"}}, {"species": "ScMe2⁻", "spin": "singlet", "spins_relaxed": ["singlet", "triplet"], "electronic_energies_of_other_low_spins_over_this_one_eV": {"triplet": {"ωB97M-V": 0.44, "PBE0-D3(BJ)": 0.26, "r²SCAN-D4": 0.3, "B2GP-PLYP-D3(BJ)": 0.51}}, "starts_relaxed": {"by the learned potential": 28, "by DFT": 4}, "in_ωB97X-D3(BJ)": {"parts": [{"part": "Sc", "count": 1, "Hirshfeld_charge_e": -0.17}, {"part": "Me", "count": 2, "distances_Å": {"Sc–C": 2.226}, "Hirshfeld_charge_e": -0.42}], "angles_degrees": {"C–Sc–C": [118]}, "zero_point_energy_eV": 1.771, "atoms_Å": "Sc 0.000 0.000 0.000; C 1.420 1.672 -0.375; H 1.292 2.036 -1.407; H 1.323 2.539 0.295; H 2.454 1.301 -0.288; C -1.467 0.209 1.662; H -1.419 1.152 2.225; H -1.326 -0.614 2.380; H -2.489 0.115 1.259"}}], "notes_on_the_results": {"doubts": ["In the reference determinant of CCSD(T), ScMe2⁻ is a mixture of spins (⟨S²⟩ is 0.45, against 0.00 for a pure singlet), which makes CCSD(T) less sure.", "In ωB97M-V, ScMe is a mixture of spins (⟨S²⟩ is 0.18, against 0.00 for a pure singlet), and no energy is corrected for that."]}, "run_times": ["ωB97X-D3(BJ) relaxations of a neutral species, with its vibrations, and its single points in four functionals and with spin–orbit coupling, and its ions at that structure, its Hartree–Fock orbitals and its dipole in small fields, in PySCF, 3 runs (4 to 9 atoms): 35 to 538 s each on 4 vCPUs (AMD EPYC, Intel Xeon).", "CCSD(T) in a quadruple-zeta basis, in PySCF, 3 runs (9 atoms): 55 to 555 s each on 8 vCPUs (AMD EPYC).", "search over the ions' shapes, conformers and spins, with the learned potential OrbMol-v2, 3 runs (4 to 9 atoms): 18 to 34 s each on 4 vCPUs (AMD EPYC).", "ωB97X-D3(BJ) relaxations of a cation, with its vibrations, and its single points in four functionals and with spin–orbit coupling, in PySCF, 3 runs (4 to 9 atoms): 17 to 336 s each on 4 vCPUs (AMD EPYC).", "ωB97X-D3(BJ) relaxations of an anion, with its vibrations, and its single points in four functionals and with spin–orbit coupling, in PySCF, 3 runs (4 to 9 atoms): 29 to 597 s each on 4 vCPUs (AMD EPYC).", "search over shapes, conformers and spins, with the learned potential OrbMol-v2 (5 atoms): 16 s on 4 vCPUs (AMD EPYC).", "CCSD(T) in a quadruple-zeta basis, in PySCF, 6 runs (4 to 5 atoms): 9 to 130 s each on 4 vCPUs (AMD EPYC)."]}